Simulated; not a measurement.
{"property": "capture of carriers at a defect's level", "host": "monoclinic HfO₂", "formula": "HfO2", "space_group": "P2_1/c", "defect": "Te on a site of O", "symbol": "Te_O", "level": "(+6/+5)", "lies_on": "site 1 of O's 2 kinds (4 Hf at a mean 2.20 Å in the crystal)", "series": ["Capture at the levels of Te_O in monoclinic HfO₂", "Capture at the (+6/+5) level of Te_O in monoclinic HfO₂, alone and with a neighbouring defect", "Capture at the (+6/+5) level of defects on a site of O in monoclinic HfO₂", "Capture at the (+6/+5) level of Te on an anion's site, in several hosts"], "method": "Every value is calculated by DFT, and not measured, in our plane-wave PAW DFT code. Each is under its method's name: the screened hybrid HSE06; DD-r²SCAN, which is r²SCAN with a share of 1/ε∞ = 0.22 of unscreened exact exchange; the middle-range hybrid HISS; or plain r²SCAN, whose gap is too narrow. The cell has 144 sites, on r²SCAN's lattice, with one mean-value k-point and smooth cutoffs centred on 510 eV (HSE06 and HISS) and 540 eV (DD-r²SCAN and r²SCAN). Each charge's start came from a search of many sites, shapes and spins in r²SCAN and HSE06. HSE06 relaxed those starts. To find two states that a downhill path joins, one charge's structure is then given the other charge and relaxed. Each method relaxed both states at those spins, and followed each along the line through the minima, with closed shells kept unpolarised. Lower electronic states were searched for at both minima's structures, and not at the other points. The points take a looser SCF tolerance than the default, which moved a test's energy by under 0.2 meV. Where the carrier leaves its orbital on the defect, the difference of the two curves is extended as a straight line. Levels have Kumagai and Oba's correction (Phys. Rev. B 89, 195205), and count from that method's own band edges. The ions beyond the cell are added, as a second vibration that a point charge displaces, to the relaxation energies, Huang–Rhys factors, light, barriers and cross-sections. Cross-sections follow Alkauskas, Yan and Van de Walle (Phys. Rev. B 90, 075202), on each method's anharmonic curves. All take HSE06's electron–phonon coupling with the bands within 26 meV of the edge, uncorrected for the cell's charge, and a point charge's Sommerfeld factor at HSE06's harmonic mean mass. That analysis is by our own code. There is no spin–orbit coupling, dispersion term, vibrational entropy or narrowing of the gap by vibrations.", "lab_check": {"result": "This kind missed most of the marks that were set before it was compared with measurements. Only its levels passed. The figures are HSE06's, mostly for Si, Ge and GaN, and no gate oxide or silicon nitride was checked.", "levels": "Passed in HSE06 and DD-r²SCAN, and missed in the other two. 55 of 57 were found, and missed by 0.13 eV on average (10% of the gap), and by up to 0.67. DD-r²SCAN's missed by 0.13, HISS's by 0.18 and r²SCAN's by 0.28. Differences within a host missed by 0.14 eV, which is 90% of their mean size, though those over 0.2 eV had the right sign in 93% of pairs. The only three in oxides (Ga₂O₃ and ZnO) were all about 0.4 eV too shallow (34 to 71% of their depth). HSE06's gaps of GaN and AlN are 8% too narrow, and the other hybrids' 5 to 16% too wide. Oxides' gaps may be further off.", "relaxation_energies": "Missed. 20 were too large by 0.17 eV on average (53% of the measured mean), as an offset and not a factor, and the other hybrids' were larger still. In GaN about 0.07 eV of that comes from how the measured ones are defined. Changes within a host were good to 28%, and those over 0.1 eV had the right sign in 96% of pairs. Ten phonon energies were 37% too low, largely as they leave out the ions beyond the cell.", "light": "Missed. All 16 energies were too low, by 0.45 eV on average (17%; DD-r²SCAN's missed by 12% and HISS's by 11%) and by up to 1.3 in ZnO, though changes over 0.2 eV within a host all had the right sign. Ten widths in GaN were within 11% on average, but their order was unreliable.", "cross_sections": "Missed badly. 30 of 44 got a value. The 16 that release under three times their relaxation energy were off by a median factor of 10, and by up to 10⁵. The other 14 were off by a median factor of about 6,000, and by up to 10¹⁰ or more, nearly all too low, as were all 7 at attractive centres.", "barriers": "Missed. The cross-sections' own had a value for only 11, which missed by 0.02 eV on average, or as much as their size. Of the 16 classical barriers on the curves, 8 were under 0.1 eV, and the rest were 0.12 to 2.3 eV. So a high barrier or a small cross-section here doesn't show that the real capture is slow."}, "known_error": "A random sample, of 69 levels of 25 defects, was repeated in HSE06 in a cell about twice as large, at one k-point. In gaps over 2 eV the levels moved by 0.3% of the gap on average, the relaxation energies by 1.5% of their mean and the barriers by 5% of theirs. In narrower gaps those were 1.3%, 7% and 27%, the last mostly in a few cases. Cross-sections typically moved under twofold, but at worst by over 10⁵ (in Ge). By the later, fuller set of those repeats, about one in nine distances between the minima, and one in seven Huang–Rhys factors, moved by 10% or more. Searching 26 crossings in all coordinates changed their barriers by about 20% of their mean, and lowered 5 by over 0.1 eV. In a small cell, VASP's HSE06 repeated 172 sums of the two relaxation energies to 0.3% of their mean in the wider gaps, and to 0.5% in the narrower. In one more it ended in another electronic state, and was 55% higher. A barrier that rests on an extended curve is rough. Searching 47 defects again, with three times the random moves, found a state that was over 0.1 eV lower at 5 of their 154 stable charges (3%), all in oxides.", "definitions": "Q is the mass-weighted distance along the straight line from the higher charge's minimum (x = 0) to the lower's (x = 1). A charge's relaxation energy is its energy at the other's structure above its own minimum. Its phonon energy is from the cell's curvature along Q about that minimum, and its Huang–Rhys factor counts the phonons in its relaxation. A barrier on the curves is the least classical energy at which the two states meet, with the carrier at its band's edge. Tunnelling or a crossing off the line can make a real activation energy far lower, and a repulsive centre's field adds to it. Marcus's is (released − λ)²/4λ, for the mean relaxation energy λ, where the two are within twofold. A capture is inverted if it releases more than the final charge's relaxation energy. Light's energies are vertical ones, between the level and that band's edge. They're given where they lie in the gap and both charges keep the carrier on the defect, and don't show that it glows. A width is at half height, for a Gaussian. It takes one vibration along the line for all those in the cell, and so is narrower than they would give wherever soft and stiff ones both take part. A cross-section is for direct capture by many phonons alone, into one final structure, and is the coefficient over √(3kT/m), with the density-of-states mass. It leaves out capture through excited or hydrogen-like states, other vibrations, Auger capture and light, so a real one can be far larger. The carrier is taken to be in its band, though many oxides trap holes by themselves. A host's atom between the sites, with an empty site beside it, has sometimes just swung aside by about 1 Å, with its bonds whole. A small v is a vacancy.", "notes_with_values_in_HSE06_unless_they_name_another_method": ["In this host HSE06 traps a hole with no defect, about 0.11 eV from its band's edge. So a defect binds one only by as much as its level is deeper than that.", "Some of these results are doubtful; see the notes after them."], "band_gap_eV": {"HSE06": 5.72, "DD-r²SCAN": 6.58, "HISS": 6.58, "r²SCAN": 4.59}, "level_above_valence_band_eV": {"HSE06": 1.18, "DD-r²SCAN": 1.55, "HISS": 1.72, "r²SCAN": 0.64}, "distance_between_the_minima_u½Å": {"HSE06": 6.73, "DD-r²SCAN": 6.88, "HISS": 6.84, "r²SCAN": 6.87}, "longest_move_of_an_atom_Å": {"HSE06": 1.0, "DD-r²SCAN": 1.03, "HISS": 1.06, "r²SCAN": 0.95}, "part_of_each_relaxation_energy_from_ions_beyond_the_cell_eV": 0.28, "states": [{"charge": 6, "net_spin_μB": 0, "structure_in_HSE06": "One Hf lies between the sites, with 6 O at 1.98 to 2.25 Å and 1 Te at 3.03 Å. One Hf lies between the sites, with 6 O at 1.93 to 2.34 Å and 1 Te at 3.26 Å. One Te lies between the sites, with 4 O at 1.86 to 2.03 Å and 3 Hf at 3.03 to 3.21 Å. A 7-fold site of Hf is empty, 4.88 Å from the Hf, 1.37 Å from the Hf and 1.97 Å from the Te. A 4-fold site of O is empty, 3.35 Å from the Hf, 3.43 Å from the Hf and 1.12 Å from the Te. A 7-fold site of Hf is empty, 1.52 Å from the Hf, 4.76 Å from the Hf and 1.59 Å from the Te. Of the host's other atoms, these have drawn apart: Hf–O from 2.14 to 2.85 Å, O–Hf from 2.16 to 3.15 Å and Hf–O from 2.05 to 2.80 Å.", "relaxation_energy_eV": {"HSE06": 1.66, "DD-r²SCAN": 1.77, "HISS": 1.98, "r²SCAN": 1.29}, "phonon_energy_meV": {"HSE06": 48, "DD-r²SCAN": 49, "HISS": 53, "r²SCAN": 42}, "Huang_Rhys_factor": {"HSE06": 32.0, "DD-r²SCAN": 34.0, "HISS": 36.0, "r²SCAN": 27.0}}, {"charge": 5, "net_spin_μB": 1, "structure_in_HSE06": "One Hf lies between the sites, with 6 O at 1.99 to 2.25 Å and 1 Te at 2.95 Å. One Hf lies between the sites, with 6 O at 1.96 to 2.29 Å. One Te lies between the sites, with 3 O at 1.86 to 2.05 Å and 3 Hf at 2.95 to 3.19 Å. A 7-fold site of Hf is empty, 4.89 Å from the Hf, 1.44 Å from the Hf and 2.01 Å from the Te. A 4-fold site of O is empty, 3.37 Å from the Hf, 3.47 Å from the Hf and 1.15 Å from the Te. A 7-fold site of Hf is empty, 1.53 Å from the Hf, 4.82 Å from the Hf and 1.51 Å from the Te.", "relaxation_energy_eV": {"HSE06": 2.29, "DD-r²SCAN": 2.42, "HISS": 2.49, "r²SCAN": 2.24}, "phonon_energy_meV": {"HSE06": 32, "DD-r²SCAN": 33, "HISS": 34, "r²SCAN": 30}, "Huang_Rhys_factor": {"HSE06": 66.0, "DD-r²SCAN": 69.0, "HISS": 68.0, "r²SCAN": 69.0}}], "electron_capture": {"reaction": "Te_O(+6) + e⁻ → Te_O(+5)", "centre": "attractive", "energy_released_eV": {"HSE06": 4.54, "DD-r²SCAN": 5.03, "HISS": 4.85, "r²SCAN": 3.94}, "barrier_on_the_curves_eV": {"HSE06": "over 2.5", "DD-r²SCAN": "over 2.5", "HISS": "not found, as too few points count"}, "Marcus's_barrier_eV": {"HSE06": 0.83, "DD-r²SCAN": 1.03, "HISS": 0.77, "r²SCAN": 0.67}, "emitted_light_eV": {"HSE06": 2.24, "DD-r²SCAN": 2.61, "HISS": 2.37, "r²SCAN": 1.7}, "its_width_at_0_K_eV": {"HSE06": 0.44, "DD-r²SCAN": 0.44, "HISS": 0.45, "r²SCAN": 0.43}, "doubts_on_the_cross_section": "An attractive centre often captures much faster through its hydrogen-like states.", "direct_multiphonon_cross_section_at_300_K_cm²": {"HSE06": "under 1e-24", "DD-r²SCAN": "under 1e-24", "r²SCAN": 2.5e-22}, "in_HSE06": {"coupling_eV_per_u½Å": 0.011, "coupling_taken_at": "Te_O(+5)", "Sommerfeld_factor_at_300_K": 63.0}}, "hole_capture": {"reaction": "Te_O(+5) + h⁺ → Te_O(+6)", "centre": "repulsive", "energy_released_eV": {"HSE06": 1.18, "DD-r²SCAN": 1.55, "HISS": 1.72, "r²SCAN": 0.64}, "barrier_on_the_curves_eV": {"DD-r²SCAN": 0.03, "HISS": 0.04}, "Marcus's_barrier_eV": {"HSE06": 0.08, "DD-r²SCAN": 0.04, "HISS": 0.03, "r²SCAN": 0.18}, "absorbed_light_that_frees_the_carrier_eV": {"HSE06": 3.48, "DD-r²SCAN": 3.97, "HISS": 4.21, "r²SCAN": 2.88}, "doubts_on_the_cross_section": "A point charge overstates the repulsion of so heavy or weakly screened a carrier.", "direct_multiphonon_cross_section_at_300_K_cm²": {"HSE06": "under 1e-24", "DD-r²SCAN": 6.5e-24, "HISS": 5e-24, "r²SCAN": "under 1e-24"}, "in_HSE06": {"coupling_eV_per_u½Å": 0.055, "coupling_taken_at": "Te_O(+6)", "Sommerfeld_factor_at_300_K": 1.5e-11}}, "agreement_between_methods": {"the_level_lies": {"in the gap's lower half": "HSE06, DD-r²SCAN, HISS and r²SCAN"}, "the_lower_barrier_on_the_curves_is": {"the hole's": "HSE06, DD-r²SCAN and r²SCAN"}, "the_electron's_capture_is": {"inverted": "HSE06, DD-r²SCAN, HISS and r²SCAN"}, "the_hole's_capture_is": {"not inverted": "HSE06, DD-r²SCAN, HISS and r²SCAN"}, "range_of_λ_among_the_hybrids_as_percent_of_its_mean": 12}, "atoms_in_HSE06": {"orbital_that_takes_the_carrier": "By Löwdin's projections at x = 0.44 and one k-point, which can make like atoms differ, it has 44% on Te1 (mostly p), 14% on O1 (mostly p), 8% on Hf1 (mostly d) and 5% on O2 (mostly p), and 2% on the half of the atoms that is furthest from the defect.", "bonds_and_near_distances_that_change_most_Å_from_+6_to_+5": ["O1–Te1 1.936 → 3.044", "O1–Hf4 3.152 → 2.199", "Hf6–O1 2.850 → 2.193", "Hf5–O2 2.804 → 2.565", "O2–Hf2 2.954 → 3.168", "Hf2–Te1 3.263 → 3.378"], "columns": "atom | place at x = 0, in Å from the defect's middle | move to x = 1, in Å | moments at x = 0 and 1, in μB | Bader charges likewise", "nearest_atoms": ["Hf1 | -2.04 0.21 2.35 | 0.00 0.01 0.01 | 0.00 0.07 | 2.65 2.63", "Te1 | -0.28 0.04 -0.11 | 0.04 0.02 0.13 | 0.00 0.46 | 2.39 1.76", "Hf2 | 2.25 0.29 -2.15 | -0.01 -0.02 -0.10 | 0.00 0.01 | 2.71 2.69", "O1 | 0.18 -0.74 -1.82 | 0.22 -0.24 -0.95 | 0.00 0.07 | -1.32 -1.39", "O2 | 1.47 -0.62 0.55 | 0.09 0.08 0.18 | 0.00 0.08 | -1.31 -1.30", "O3 | 0.48 1.75 -0.14 | -0.01 0.04 0.08 | 0.00 0.06 | -1.29 -1.26", "O4 | 3.26 1.13 -0.74 | -0.04 -0.02 -0.03 | 0.00 0.00 | -1.32 -1.34", "O5 | -3.02 -0.57 0.81 | 0.05 -0.03 -0.01 | 0.00 0.02 | -1.35 -1.35", "O6 | 2.61 -1.64 -1.88 | 0.01 0.03 0.10 | 0.00 0.00 | -1.32 -1.32", "O7 | -2.40 2.08 1.77 | 0.00 0.01 0.01 | 0.00 0.01 | -1.33 -1.33", "O8 | -1.77 1.02 -1.09 | 0.02 0.01 0.10 | 0.00 0.06 | -1.33 -1.31", "O9 | 0.76 1.55 -2.71 | -0.01 0.03 0.09 | 0.00 0.00 | -1.38 -1.38", "O10 | -0.54 -1.14 2.59 | 0.00 0.00 0.01 | 0.00 0.03 | -1.39 -1.39", "O11 | -3.22 -1.29 3.29 | 0.00 0.01 0.00 | 0.00 0.00 | -1.38 -1.38", "Hf3 | -0.88 -2.72 -1.63 | 0.09 0.10 -0.04 | 0.00 0.02 | 2.73 2.73", "Hf4 | 2.03 -2.37 -3.79 | -0.16 0.07 0.04 | 0.00 0.00 | 2.75 2.77", "Hf5 | 3.96 0.52 1.13 | -0.09 -0.03 -0.02 | 0.00 0.00 | 2.80 2.81", "Hf6 | -0.48 0.59 -4.25 | 0.06 -0.10 0.07 | 0.00 0.00 | 2.75 2.78", "O12 | 0.71 -1.11 -5.16 | 0.05 -0.02 -0.19 | 0.00 0.00 | -1.42 -1.39"]}, "curves_in_HSE06": {"columns": "x | Q in u½Å | the cell's energy in eV above its own minimum, of Te_O(+6) | of Te_O(+5). Brackets mark a point that the curve leaves out, as one charge's electrons are changing their state there or before it, and a dash one that wasn't obtained.", "points": ["-0.34 | -2.26 | 2.669 | 5.533", "-0.27 | -1.81 | 1.456 | 4.197", "-0.19 | -1.31 | 0.632 | 3.206", "-0.14 | -0.95 | 0.290 | 2.727", "0.00 | 0.00 | 0.000 | 2.011", "0.11 | 0.75 | 0.100 | 1.696", "0.22 | 1.50 | 0.310 | 1.435", "0.33 | 2.24 | 0.541 | 1.178", "0.44 | 2.99 | 0.745 | 0.918", "0.56 | 3.74 | 0.906 | 0.662", "0.67 | 4.49 | 1.026 | 0.420", "0.78 | 5.24 | 1.121 | 0.211", "0.89 | 5.99 | 1.223 | 0.060", "1.00 | 6.73 | 1.371 | 0.000", "1.18 | 7.92 | 1.822 | 0.201", "1.30 | 8.72 | 2.384 | 0.638", "1.42 | 9.55 | 3.281 | 1.437", "1.54 | 10.35 | 4.552 | 2.636"]}, "host_crystal": {"primitive_cell_Å": ["5.1136 0.0000 -0.0068", "0.0000 5.1816 0.0000", "-0.8647 0.0000 5.2237"], "supercell_matrix": [[-1, 2, -1], [1, 2, 1], [2, -1, -1]], "nearest_image_Å": 12.4, "means_over_directions_in_r²SCAN": {"optical_permittivity": 4.55, "static_permittivity": 17.6, "mean_longitudinal_optical_phonon_meV": 83}, "masses_of_one_band_and_valley_in_HSE06": {"electron": {"density_of_states": 1.6, "harmonic_mean": 1.3}, "hole": {"density_of_states": 3.1, "harmonic_mean": 2.7}}}, "notes_on_the_results": {"notes_with_values_in_HSE06_unless_they_name_another_method": ["In Te_O(+6), Te has left its site.", "In Te_O(+5), Te has left its site.", "Te_O(+5) is never the lowest charge (a negative U), by at least 0.14 eV: +6 and +4 are equal at 1.05 eV from the valence band's edge.", "In HSE06, DD-r²SCAN, HISS and r²SCAN the charge correction of Te_O(+6) is large or fits poorly, so the level is less sure.", "In HSE06, DD-r²SCAN, HISS and r²SCAN the charge correction of Te_O(+5) is large or fits poorly, so the level is less sure.", "In HSE06 and DD-r²SCAN the bound on the electron's barrier holds only on this straight line. Two parabolas with the mean relaxation energy would cross at under half that height, so a bent path may be far lower.", "In HSE06, DD-r²SCAN, HISS and r²SCAN an atom moves by over 0.6 Å, so one straight vibration describes the change only roughly."]}, "run_times": ["HSE06 relaxation and search for lower electronic states in our DFT code, 3 runs (144 atoms): 32 to 40 s each on one H200.", "HSE06 in our DFT code: both charges' relaxations, the points of both curves, and the searches for lower electronic states (144 atoms): 325 s on one H200.", "HSE06 relaxation of the perfect supercell, and band edges in the primitive cell, in our DFT code (144 atoms): 19 s on one H200.", "HSE06 electron–phonon couplings with the band edges in our DFT code (144 atoms): 158 s on one H200.", "DD-r²SCAN in our DFT code: both charges' relaxations, the points of both curves, and the searches for lower electronic states (144 atoms): 417 s on one H200.", "DD-r²SCAN relaxation of the perfect supercell, and band edges in the primitive cell, in our DFT code (144 atoms): 17 s on one H200.", "HISS in our DFT code: both charges' relaxations, the points of both curves, and the searches for lower electronic states (144 atoms): 387 s on one H200.", "HISS relaxation of the perfect supercell, and band edges in the primitive cell, in our DFT code (144 atoms): 49 s on one H200.", "r²SCAN in our DFT code: both charges' relaxations, the points of both curves, and the searches for lower electronic states (144 atoms): 1,174 s on 32 vCPUs (AMD EPYC).", "r²SCAN relaxation of the perfect supercell, and band edges in the primitive cell, in our DFT code (144 atoms): 20 s on 32 vCPUs (AMD EPYC)."]}